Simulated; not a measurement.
{"formula": "NaYbFeO3", "space_group": "C2/m", "property": "magnetic ground state among collinear orders", "method": {"name": "r²SCAN+U (U = 2.5 eV on Fe)", "program": "dft", "known_error": "On oxides and halides with a U in our tests, it told rightly whether a magnet has a net moment or is an antiferromagnet in 158 of 184, missed measured ordered moments by 0.3 μB on average, and gave an order to 10 of 11 that really have none."}, "notes": ["The moments are spins alone, and a site's is that within a sphere whose radius is about 0.4 of its atom's shortest bond.", "A label such as Yb2 counts that element's sites, in the structure's order.", "The values with spin–orbit coupling rest on a further run, with no atom moved and the spins started along c. All the others leave it out.", "r²SCAN binds trivalent Yb too weakly, by about 0.6 eV for each Yb atom beyond its usual error, and divalent YbCl₂ by 0.4, in our tests against measurement. It also puts Yb's filled 4f levels too high, which narrows the gap of a compound of divalent Yb or closes it.", "The ground state's two gaps alone don't show whether spin–orbit coupling has inverted the bands.", "With a U, an order of the d orbitals can distort a crystal far more than it really does."], "caution": "Some of these results are doubtful; see the notes after them.", "structure": {"cell": {"a": 10.673, "b": 3.315, "c": 8.898, "beta": 115.04}, "sites": [["Na", "4i", 0.3294, 0, 0.1635], ["Yb", "2a", 0, 0, 0], ["Yb", "2c", 0, 0, 0.5], ["Fe", "4i", 0.3311, 0, 0.6674], ["O", "4i", 0.0112, 0, 0.2563], ["O", "4i", 0.338, 0, 0.4372], ["O", "4i", 0.3451, 0, 0.9014]], "relaxed_in": "r²SCAN+U (U = 2.5 eV on Fe)", "starting_structure": "a calculated one from the Open Quantum Materials Database"}, "values": {"magnetic_order": "ferromagnetic", "kind_of_order_is_decided_in_this_method": false, "net_moment_μB_per_formula_unit": 5.0, "magnetisation_T": 0.82, "site_moments_μB": {"Yb2": 0.8, "Yb1": 0.88, "Fe": 3.47, "O1": 0.12, "O3": 0.09, "O2": 0.13}, "spin_polarisation_at_fermi_level_percent": -100, "whole_band_gap_of_the_insulating_spin_eV": 3.3, "with_spin_orbit": {"sizes_of_spin_moments_μB": {"Yb": 0.77, "Fe": 3.45}, "net_spin_moment_μB_per_formula_unit": 4.91}, "without_it_on_the_same_k_points": {"sizes_of_spin_moments_μB": {"Yb": 0.84, "Fe": 3.47}, "net_spin_moment_μB_per_formula_unit": 5.0}, "list_of_orders": [{"order": "spins opposed in half of the Fe–Fe pairs at 3.20 Å, none at 5.47 Å and all at 5.57 Å", "energy_meV_per_magnetic_atom": -17.3}, {"order": "spins opposed in none of the Fe–Fe pairs at 3.20 Å, none at 5.47 Å and all at 5.57 Å", "energy_meV_per_magnetic_atom": -13.6}, {"order": "spins opposed in half of the Fe–Fe pairs at 3.20 Å, all at 5.47 Å and none at 5.57 Å", "energy_meV_per_magnetic_atom": -8.3}, {"order": "parallel spins", "energy_meV_per_magnetic_atom": 0}, {"order": "spins opposed in all of the Fe–Fe pairs at 3.20 Å, none at 5.47 Å and none at 5.57 Å", "energy_meV_per_magnetic_atom": 5.1}, {"order": "Fe opposed to Yb", "energy_meV_per_magnetic_atom": 24}]}, "ground_state": {"method": "r²SCAN+U", "program": "dft", "energy_above_hull_meV_per_atom": 37}, "notes_on_the_results": {"notes": ["By their coarse meshes of k-points, the list's energies can be several meV off.", "The polarisation is averaged over about 0.1 eV, and is negative since it favours the minority spin.", "The crystal's relaxation began in space group Cmcm with 12 atoms in the primitive cell, and didn't keep that symmetry.", "The lowest calculated mixture of competing phases rests on the fitted energy of Fe, with which that metal's compounds are usually off by 0.1 eV for each of its atoms, and seldom by over 0.3. Alloys and other metal-rich compounds of Fe are left out in r²SCAN+U, and one of them might lower the mixture.", "The magnetic order is undecided, since the lowest states are too close to rank with confidence. One of them has opposed spins and no net moment, and the values are for another.", "This is the lowest state found from 20 collinear starts. The list's distances and energies, per Yb or Fe atom, are from rougher runs with fewer k-points, on the structure relaxed from parallel spins. With the two compared states relaxed and with the full k-points, the lowest of them no longer lies lower. The list leaves out further states, from +0.5 up.", "The electrons with a U may settle in several states, and this is the lowest that a search found in this cell. The orbitals with a U have less symmetry than the starting structure, and the atoms were free to follow. A run that starts from free atoms' orbitals, with high parallel spins, ends instead in another metallic state. Before DFT's relaxation, which may have begun from a structure that a learned potential had relaxed, that lies 4 meV per atom above the lowest state that a search of the orbitals finds.", "It is a half-metal, with its gap in the majority spin.", "The crystal comes out as a metal with its U, which suits insulators: a U favours moments, and an order of charges or orbitals that would open a gap can be missed."]}}